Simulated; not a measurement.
{"material": "K₀.₅Ag₀.₅Ta₀.₅Sb₀.₅O₃/YInO₃ on YInO₃(001)", "family": "junctions of perovskite oxides", "design": {"substrate": "YInO3", "face": "001", "first": "K0.5Ag0.5Ta0.5Sb0.5O3", "second": "YInO3"}, "junction": "K₀.₅Ag₀.₅Ta₀.₅Sb₀.₅O₃/YInO₃ on YInO₃(001)", "structure": "perovskite", "substrate": "YInO₃", "face": "(001)", "method": {"program": "dft", "version": "0.2.0 for most permittivities and relaxations of superlattices", "settings": "PAW at 520 eV. Each layer is relaxed in r²SCAN as a strained bulk crystal. Its band edges are those of a dielectric-dependent hybrid, which is PBE0 with its share of exact exchange set once to the inverse of the layer's electronic permittivity in r²SCAN. r²SCAN adds the shifts from a finer k-mesh and from spin–orbit coupling. The potentials at the atoms of an r²SCAN superlattice line up the two layers, whose middles are held while the interfaces relax, and the barriers are the mean of its two interfaces'."}, "check_against_measurements": {"summary": "The barrier for holes was compared with five measured junctions (Schafranek et al., 2011; Treske et al., 2015; Baniecki et al., 2017; Kim et al., 2019; Hoffmann et al., 2026), which are too few for a verdict. Two of the five are photoemission values that their authors think 0.3 and 0.4 eV too small, and two more junctions were left out since laboratories disagree. Its mean error was 0.58 eV in a value, more than the measured values' mean size of 0.34 eV, and 0.43 eV in a change between two junctions, which beats predicting no change (0.73 eV) only through one of the five. Two barriers calculated as 1.1 eV were measured as 0.16 and 0.30 eV, and one calculated as −0.54 eV as 0.15 eV. HSE06, which hadn't been chosen beforehand, did better on the same five, with 0.37 eV in a value and 0.16 eV in a change. The barrier for electrons did worse than predicting no change, with a mean error of 1.2 eV on six junctions, whose values were derived from valence offsets and gaps, or from tunnelling fits that their authors call underestimates (Kim et al., 2017 and 2019; Cho et al., 2021). Alloys and the gaps are unchecked.", "properties": {"barrier for holes": {"bar": "missed, with too few cases, an error in a change of 0.43 eV, against a bar of 0.35 and 0.73 for predicting no change, and an error in a value of 0.58 eV, against a bar of 0.17", "least_change_taken_as_resolved": "0.75 eV"}}, "failed": {"barrier for electrons": "an error in a change of 0.83 eV, against a bar of 0.13 and 0.27 for predicting no change"}}, "warnings": "An alloy is one small ordered cell, the interfaces are undoped, and the atoms don't vibrate. Whether a layer could be grown, or would relax its strain, separate or take another structure, is untested. Each bulk layer keeps a centre of inversion, so a ferroelectric is calculated unpolarised. The superlattice's free planes can polarise. In five junctions with a titanate, barring their moves in the plane changed the r²SCAN line-up by up to 0.05 eV. Relaxed in the DFT code's r²SCAN, eleven alloys' lattice constants lay from 0.1% below to 0.8% above the interpolated ones, so an alloy's strains can be out by that much. Two B cations in equal amounts are in rock-salt order, whose gap may be far from a random alloy's. The layers share an AO plane at one interface and a BO₂ plane at the other, and the barriers are the mean of the two. Those planes leave no charge even where the cations' valences differ, so any electron gas is left out.", "definitions": "The barrier for electrons is the second layer's conduction edge less the first's, and that for holes is the first's valence edge less the second's. Of the four methods, the last is the result, and the only one that the check against measurements speaks of. The substrate only sets the lattice in the plane. Strain is positive under tension, against a lattice that in an alloy is interpolated linearly between calculated ones.", "barriers_from_the_first_layer_into_the_second_eV": {"r²SCAN": {"electrons": 0.517, "holes": -0.173}, "HSE06": {"electrons": 0.388, "holes": -0.29}, "dielectric-dependent hybrid": {"electrons": 0.424, "holes": -0.172}, "that hybrid with spin–orbit coupling": {"electrons": 0.433, "holes": -0.152}}, "calculated_alignment": "staggered (type II)", "layers": [{"material": "K₀.₅Ag₀.₅Ta₀.₅Sb₀.₅O₃", "is_an_ordered_model_of_an_alloy": true, "strains_along_the_cell_vectors_in_the_plane_percent": [1.7, 1.7], "principal_strains_in_the_plane_percent": [1.7, 1.7], "strain_along_the_growth_percent": -0.39, "mean_bonds_A": {"Ta–O": 1.994, "Sb–O": 1.992}, "mean_B_O_B_angles_degrees": {"in the plane": 179.8, "across the plane": 179.9}, "electronic_permittivity_r2scan": 4.58, "share_of_exact_exchange": 0.218, "orbitals_of_the_edges_r2scan": {"valence": {"O 2p": 0.797, "Ag 4d": 0.201}, "conduction": {"O 2s": 0.204, "O 2p": 0.142, "Ta 6s": 0.012, "Ta 5d": 0.267, "Sb 5s": 0.374}}, "gap_eV": {"r²SCAN": 3.015, "HSE06": 4.105, "dielectric-dependent hybrid": 4.546, "that hybrid with spin–orbit coupling": 4.516}, "structure_before_relaxing_A": {"symbols": ["O", "O", "O", "O", "O", "O", "O", "O", "O", "O", "O", "O", "Ta", "Sb", "Sb", "Ta", "K", "Ag", "K", "Ag"], "cell": [[5.676, 0.0, 0.0], [0.0, 5.676, 0.0], [0.0, 0.0, 7.813469]], "positions": [[1.2771, 1.5609, -0.19533], [4.1151, 1.2771, 0.19533], [1.5609, 4.3989, -0.19533], [4.3989, 4.1151, 0.19533], [0.28381, 0.0, 1.953367], [2.55419, 2.838, 1.953367], [1.2771, 1.5609, 4.102064], [4.1151, 1.2771, 3.711404], [1.5609, 4.3989, 4.102064], [4.3989, 4.1151, 3.711404], [-0.28381, 0.0, 5.860102], [3.12181, 2.838, 5.860102], [0.0, 0.0, 0.0], [2.838, 2.838, 0.0], [0.0, 0.0, 3.906734], [2.838, 2.838, 3.906734], [2.838, 0.0, 1.953367], [0.0, 2.838, 1.953367], [2.838, 0.0, 5.860102], [0.0, 2.838, 5.860102]]}, "structure_after_relaxing_A": {"symbols": ["O", "O", "O", "O", "O", "O", "O", "O", "O", "O", "O", "O", "Ta", "Sb", "Sb", "Ta", "K", "Ag", "K", "Ag"], "cell": [[5.676, 0.0, 0.0], [0.0, 5.676, 0.0], [2.8e-05, -1e-06, 7.861884]], "positions": [[1.416429, 1.421223, 7.860636], [4.259535, 1.421159, 0.000718], [1.416493, 4.25484, 7.861166], [4.259599, 4.254775, 0.001249], [0.001216, 0.000451, 1.968072], [2.836307, 2.837684, 1.96287], [1.416894, 1.421497, 3.932195], [4.259271, 1.42163, 3.930215], [1.416757, 4.254369, 3.931669], [4.259134, 4.254501, 3.929689], [5.674812, -0.000452, 5.893812], [2.839721, 2.838315, 5.899014], [-0.0, -0.0, -0.0], [2.838, 2.838, -0.0], [1.4e-05, -1e-06, 3.930942], [2.838014, 2.837999, 3.930942], [2.83794, 2.3e-05, 1.965476], [-0.000131, 2.83801, 1.965454], [2.838089, -2.5e-05, 5.896408], [0.000159, 2.837988, 5.89643]]}}, {"material": "YInO₃", "is_an_ordered_model_of_an_alloy": false, "strains_along_the_cell_vectors_in_the_plane_percent": [0.0, 0.0], "principal_strains_in_the_plane_percent": [0.0, 0.0], "strain_along_the_growth_percent": 0.61, "mean_bonds_A": {"In–O": 2.167}, "mean_B_O_B_angles_degrees": {"in the plane": 138.5, "across the plane": 132.1}, "electronic_permittivity_r2scan": 4.23, "share_of_exact_exchange": 0.236, "orbitals_of_the_edges_r2scan": {"valence": {"O 2p": 0.943, "In 4d": 0.054}, "conduction": {"O 2s": 0.267, "O 2p": 0.134, "In 5s": 0.339, "Y 4s": 0.01, "Y 5s": 0.247}}, "gap_eV": {"r²SCAN": 3.358, "HSE06": 4.203, "dielectric-dependent hybrid": 4.798, "that hybrid with spin–orbit coupling": 4.797}, "structure_before_relaxing_A": {"symbols": ["O", "O", "O", "O", "O", "O", "O", "O", "O", "O", "O", "O", "In", "In", "In", "In", "Y", "Y", "Y", "Y"], "cell": [[5.676, 0.0, 0.0], [0.0, 5.676, 0.0], [0.0, 0.0, 8.027]], "positions": [[1.2771, 1.5609, -0.200677], [4.1151, 1.2771, 0.200677], [1.5609, 4.3989, -0.200677], [4.3989, 4.1151, 0.200677], [0.283797, 0.0, 2.00675], [2.554203, 2.838, 2.00675], [1.2771, 1.5609, 4.214177], [4.1151, 1.2771, 3.812823], [1.5609, 4.3989, 4.214177], [4.3989, 4.1151, 3.812823], [-0.283797, 0.0, 6.02025], [3.121797, 2.838, 6.02025], [0.0, 0.0, 0.0], [2.838, 2.838, 0.0], [0.0, 0.0, 4.0135], [2.838, 2.838, 4.0135], [2.838, 0.0, 2.00675], [0.0, 2.838, 2.00675], [2.838, 0.0, 6.02025], [0.0, 2.838, 6.02025]]}, "structure_after_relaxing_A": {"symbols": ["O", "O", "O", "O", "O", "O", "O", "O", "O", "O", "O", "O", "In", "In", "In", "In", "Y", "Y", "Y", "Y"], "cell": [[5.676, 0.0, 0.0], [0.0, 5.676, 0.0], [0.0, 0.0, 8.076173]], "positions": [[1.080197, 1.755893, 7.485109], [3.918197, 1.082107, 0.591064], [1.757803, 4.593893, 7.485109], [4.595803, 3.920107, 0.591064], [0.806085, 0.391867, 2.019043], [2.031915, 3.229867, 2.019043], [1.080197, 1.755893, 4.629151], [3.918197, 1.082107, 3.447022], [1.757803, 4.593893, 4.629151], [4.595803, 3.920107, 3.447022], [4.869915, -0.391867, 6.05713], [3.644085, 2.446133, 6.05713], [0.0, -0.0, 0.0], [2.838, 2.838, 0.0], [-0.0, -0.0, 4.038087], [2.838, 2.838, 4.038087], [2.939238, -0.329197, 2.019043], [-0.101238, 2.508803, 2.019043], [2.736762, 0.329197, 6.05713], [0.101238, 3.167197, 6.05713]]}}], "superlattice": {"thicknesses_A": {"K₀.₅Ag₀.₅Ta₀.₅Sb₀.₅O₃": 21.6, "YInO₃": 26.2}, "atoms_held": [1, 3, 6, 8, 11, 14, 17, 20, 23, 26, 29, 31, 34, 36, 39, 42, 45, 48, 51, 53, 56, 59, 63, 66, 70, 73, 76, 79, 82, 85, 89, 92, 95, 98, 102, 105, 108, 111, 115, 118], "structure_before_relaxing_A": {"symbols": ["O", "O", "O", "O", "O", "O", "O", "O", "O", "O", "O", "O", "O", "O", "O", "O", "O", "O", "O", "O", "O", "O", "O", "O", "O", "O", "O", "O", "O", "O", "O", "O", "O", "Ta", "Ta", "Ta", "Sb", "Sb", "Sb", "Sb", "Sb", "Ta", "Ta", "Ta", "K", "K", "K", "Ag", "Ag", "Ag", "K", "K", "Ag", "Ag", "Ag", "O", "O", "O", "O", "O", "O", "O", "O", "O", "O", "O", "O", "O", "O", "O", "O", "O", "O", "O", "O", "O", "O", "O", "O", "O", "O", "O", "O", "O", "O", "O", "O", "O", "O", "O", "O", "O", "O", "O", "In", "In", "In", "In", "In", "In", "In", "In", "In", "In", "In", "In", "In", "Y", "Y", "Y", "Y", "Y", "Y", "Y", "Y", "Y", "Y", "Y", "Y", "Y"], "cell": [[5.676, 0.0, 0.0], [0.0, 5.676, 0.0], [7.7e-05, -3e-06, 47.867743]], "positions": [[1.416478, 1.421222, 47.866495], [1.416429, 1.421223, 7.860636], [1.416457, 1.421222, 15.72252], [4.259563, 1.421158, 7.862602], [4.259591, 1.421157, 15.724486], [1.416542, 4.254838, 47.867025], [1.416493, 4.25484, 7.861166], [1.416521, 4.254839, 15.72305], [4.259627, 4.254774, 7.863133], [4.259655, 4.254773, 15.725017], [0.001216, 0.000451, 1.968072], [0.001244, 0.00045, 9.829956], [0.001272, 0.000449, 17.69184], [2.836307, 2.837684, 1.96287], [2.836335, 2.837683, 9.824754], [2.836363, 2.837682, 17.686638], [1.416894, 1.421497, 3.932195], [1.416922, 1.421496, 11.794079], [1.41695, 1.421495, 19.655963], [4.259271, 1.42163, 3.930215], [4.259299, 1.421629, 11.792099], [4.259327, 1.421628, 19.653983], [1.416757, 4.254369, 3.931669], [1.416785, 4.254368, 11.793553], [1.416813, 4.254367, 19.655437], [4.259134, 4.254501, 3.929689], [4.259162, 4.2545, 11.791573], [4.25919, 4.254499, 19.653457], [5.674812, 5.675548, 5.893812], [5.67484, 5.675547, 13.755696], [2.839721, 2.838315, 5.899014], [2.839749, 2.838314, 13.760898], [2.839777, 2.838313, 21.622782], [-0.0, 0.0, -0.0], [2.8e-05, -1e-06, 7.861884], [5.6e-05, 5.675998, 15.723768], [2.838028, 2.837999, 7.861884], [2.838056, 2.837998, 15.723768], [1.4e-05, -1e-06, 3.930942], [4.2e-05, 5.675998, 11.792826], [7e-05, 5.675997, 19.65471], [2.838014, 2.837999, 3.930942], [2.838042, 2.837998, 11.792826], [2.83807, 2.837997, 19.65471], [2.83794, 2.3e-05, 1.965476], [2.837968, 2.2e-05, 9.82736], [2.837996, 2.1e-05, 17.689244], [5.675869, 2.83801, 1.965454], [5.675897, 2.838009, 9.827338], [5.675925, 2.838008, 17.689222], [2.838089, 5.675975, 5.896408], [2.838117, 5.675974, 13.758292], [0.000159, 2.837988, 5.89643], [0.000187, 2.837987, 13.758314], [0.000215, 2.837986, 21.620198], [1.080274, 1.75589, 23.04816], [1.080274, 1.75589, 31.124333], [1.080274, 1.75589, 39.200506], [3.918274, 1.082104, 24.230288], [3.918274, 1.082104, 32.306461], [3.918274, 1.082104, 40.382634], [3.918197, 1.082107, 0.591064], [1.75788, 4.59389, 23.04816], [1.75788, 4.59389, 31.124333], [1.75788, 4.59389, 39.200506], [4.59588, 3.920104, 24.230288], [4.59588, 3.920104, 32.306461], [4.59588, 3.920104, 40.382634], [4.595803, 3.920107, 0.591064], [0.806162, 0.391864, 25.658267], [0.806162, 0.391864, 33.73444], [0.806162, 0.391864, 41.810613], [2.031992, 3.229864, 25.658267], [2.031992, 3.229864, 33.73444], [2.031992, 3.229864, 41.810613], [1.080274, 1.75589, 28.268375], [1.080274, 1.75589, 36.344548], [1.080274, 1.75589, 44.420721], [3.918274, 1.082104, 27.086246], [3.918274, 1.082104, 35.162419], [3.918274, 1.082104, 43.238592], [1.75788, 4.59389, 28.268375], [1.75788, 4.59389, 36.344548], [1.75788, 4.59389, 44.420721], [4.59588, 3.920104, 27.086246], [4.59588, 3.920104, 35.162419], [4.59588, 3.920104, 43.238592], [4.869992, 5.28413, 21.620181], [4.869992, 5.28413, 29.696354], [4.869992, 5.28413, 37.772527], [4.869992, 5.28413, 45.8487], [3.644162, 2.44613, 29.696354], [3.644162, 2.44613, 37.772527], [3.644162, 2.44613, 45.8487], [7.7e-05, 5.675997, 23.639224], [7.7e-05, 5.675997, 31.715397], [7.7e-05, -3e-06, 39.79157], [2.838077, 2.837997, 23.639224], [2.838077, 2.837997, 31.715397], [2.838077, 2.837997, 39.79157], [2.838, 2.838, -0.0], [7.7e-05, 5.675997, 27.677311], [7.7e-05, 5.675997, 35.753484], [7.7e-05, -3e-06, 43.829657], [2.838077, 2.837997, 27.677311], [2.838077, 2.837997, 35.753484], [2.838077, 2.837997, 43.829657], [2.939315, 5.3468, 25.658267], [2.939315, 5.3468, 33.73444], [2.939315, 5.3468, 41.810613], [5.574839, 2.5088, 25.658267], [5.574839, 2.5088, 33.73444], [5.574839, 2.5088, 41.810613], [2.736839, 0.329194, 21.620181], [2.736839, 0.329194, 29.696354], [2.736839, 0.329194, 37.772527], [2.736839, 0.329194, 45.8487], [0.101315, 3.167194, 29.696354], [0.101315, 3.167194, 37.772527], [0.101315, 3.167194, 45.8487]]}, "structure_after_relaxing_A": {"symbols": ["O", "O", "O", "O", "O", "O", "O", "O", "O", "O", "O", "O", "O", "O", "O", "O", "O", "O", "O", "O", "O", "O", "O", "O", "O", "O", "O", "O", "O", "O", "O", "O", "O", "Ta", "Ta", "Ta", "Sb", "Sb", "Sb", "Sb", "Sb", "Ta", "Ta", "Ta", "K", "K", "K", "Ag", "Ag", "Ag", "K", "K", "Ag", "Ag", "Ag", "O", "O", "O", "O", "O", "O", "O", "O", "O", "O", "O", "O", "O", "O", "O", "O", "O", "O", "O", "O", "O", "O", "O", "O", "O", "O", "O", "O", "O", "O", "O", "O", "O", "O", "O", "O", "O", "O", "O", "In", "In", "In", "In", "In", "In", "In", "In", "In", "In", "In", "In", "In", "Y", "Y", "Y", "Y", "Y", "Y", "Y", "Y", "Y", "Y", "Y", "Y", "Y"], "cell": [[5.676, 0.0, 0.0], [0.0, 5.676, 0.0], [7.7e-05, -3e-06, 47.867743]], "positions": [[1.123815, 1.471057, 47.291627], [1.416429, 1.421223, 7.860636], [1.403587, 1.413806, 15.636133], [4.259563, 1.421158, 7.862602], [4.247755, 1.416854, 15.775051], [1.622702, 4.502456, 47.281257], [1.416493, 4.25484, 7.861166], [1.401993, 4.255068, 15.677327], [4.259627, 4.254774, 7.863133], [4.250303, 4.250772, 15.795213], [0.147158, 0.100469, 1.921931], [0.001244, 0.00045, 9.829956], [0.168123, 0.068251, 17.709899], [2.614613, 2.821438, 2.014204], [2.836335, 2.837683, 9.824754], [2.586171, 2.787969, 17.67785], [1.404542, 1.409544, 4.02964], [1.416922, 1.421496, 11.794079], [1.411654, 1.395228, 19.978867], [4.256475, 1.419065, 3.868416], [4.259299, 1.421629, 11.792099], [4.104605, 1.198341, 19.546545], [1.397246, 4.266603, 3.997836], [1.416785, 4.254368, 11.793553], [1.652581, 4.403428, 19.927269], [4.255456, 4.26491, 3.846244], [4.259162, 4.2545, 11.791573], [4.45217, 4.049406, 19.288113], [5.624172, 5.66917, 5.899092], [5.67484, 5.675547, 13.755696], [2.88724, 2.846485, 5.906763], [2.839749, 2.838314, 13.760898], [3.307031, 2.733259, 21.501877], [-0.089981, -0.03203, -0.013788], [2.8e-05, 5.675999, 7.861884], [0.017201, 5.675785, 15.718878], [2.838028, 2.837999, 7.861884], [2.825284, 2.831863, 15.720525], [-0.006439, 5.675645, 3.934253], [4.2e-05, 5.675998, 11.792826], [0.011438, 5.651494, 19.669388], [2.814069, 2.831336, 3.911249], [2.838042, 2.837998, 11.792826], [2.942114, 2.88186, 19.641142], [2.794277, -0.044121, 2.04318], [2.837968, 2.2e-05, 9.82736], [2.833086, -0.014991, 17.64398], [5.729625, 2.780277, 2.058081], [5.675897, 2.838009, 9.827338], [5.712336, 2.786916, 17.621907], [2.839387, 5.67306, 5.904453], [2.838117, 5.675974, 13.758292], [-0.013813, 2.840632, 5.908321], [0.000187, 2.837987, 13.758314], [0.020865, 2.980951, 21.775728], [1.286622, 1.655602, 23.017328], [1.080274, 1.75589, 31.124333], [1.079181, 1.764821, 39.210152], [4.013457, 1.10332, 23.951654], [3.918274, 1.082104, 32.306461], [3.945559, 1.103973, 40.408826], [3.948987, 0.899661, 0.012771], [2.059193, 4.773175, 23.263788], [1.75788, 4.59389, 31.124333], [1.763358, 4.597326, 39.202789], [4.622051, 4.004182, 24.362813], [4.59588, 3.920104, 32.306461], [4.586969, 3.940152, 40.398231], [4.834633, 3.824203, 0.175096], [0.854201, 0.412629, 25.647344], [0.806162, 0.391864, 33.73444], [0.840087, 0.39524, 41.80479], [2.108565, 3.253315, 25.682129], [2.031992, 3.229864, 33.73444], [2.035899, 3.226848, 41.807563], [1.180874, 1.723921, 28.275066], [1.080274, 1.75589, 36.344548], [1.122828, 1.711688, 44.471325], [4.027264, 1.121044, 26.918018], [3.918274, 1.082104, 35.162419], [3.955656, 1.06175, 43.2609], [1.817553, 4.589072, 28.283642], [1.75788, 4.59389, 36.344548], [1.794722, 4.574742, 44.424772], [4.784774, 3.822249, 27.25038], [4.59588, 3.920104, 35.162419], [4.622452, 3.907324, 43.246076], [5.115698, 5.410261, 21.527727], [4.891265, 5.30834, 29.687339], [4.869992, 5.28413, 37.772527], [5.008383, 5.304917, 45.869851], [3.676219, 2.432412, 29.697518], [3.644162, 2.44613, 37.772527], [3.599194, 2.502521, 45.804148], [0.139399, 5.615611, 23.624022], [7.7e-05, 5.675997, 31.715397], [0.009483, 5.677816, 39.787942], [2.876714, 2.89352, 23.671392], [2.838077, 2.837997, 31.715397], [2.842368, 2.840503, 39.787912], [2.922219, 2.859417, -0.030541], [0.053578, 5.682529, 27.668589], [7.7e-05, 5.675997, 35.753484], [0.058395, 5.649928, 43.807572], [2.917532, 2.851985, 27.680328], [2.838077, 2.837997, 35.753484], [2.837868, 2.820141, 43.805566], [2.977384, 5.411014, 25.504781], [2.939315, 5.3468, 33.73444], [2.973898, 5.3393, 41.820706], [5.649249, 2.521028, 25.687372], [5.574839, 2.5088, 33.73444], [5.573371, 2.501434, 41.797905], [2.858448, 0.431312, 21.735748], [2.738881, 0.331458, 29.721668], [2.736839, 0.329194, 37.772527], [2.760846, 0.321799, 45.869992], [0.127829, 3.17867, 29.637293], [0.101315, 3.167194, 37.772527], [0.108879, 3.117151, 45.900109]]}}, "run_times": ["r²SCAN relaxation of a strained layer in the DFT code, 4 runs (20 atoms): 45 to 188 s each on 16 vCPUs (AMD EPYC).", "r²SCAN bands and permittivity of a strained layer in the DFT code, 2 runs (20 atoms): 64 to 173 s each on 16 vCPUs (AMD EPYC, Intel Xeon).", "r²SCAN, HSE06, dielectric-dependent hybrid and spin–orbit levels of a strained layer in the DFT code, 2 runs (20 atoms): 160 to 277 s each on 16 vCPUs (AMD EPYC).", "r²SCAN relaxation of the superlattice (120 atoms): 370 s on 16 vCPUs (Intel Xeon)."]}